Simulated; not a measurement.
{"formula": "KBiF6", "space_group": "Ia-3", "property": "electronic permittivity and Born charges", "method": {"name": "HSE06 perturbation theory, with the ions held, on the structure from r²SCAN", "program": "dft", "known_error": "In our tests of HSE06 on 19 crystals without moments, the electronic permittivity was typically 2% from the measured one, and at worst 35% too low."}, "notes": ["The indices and the reflectance, at normal incidence, hold well below the gap and above the vibrations, and the polarisability is by Clausius and Mossotti's relation.", "Tensors have x along a and y in the plane of a and b, and a Born tensor is that of the atom at its site's listed position, with a row for each direction of the field.", "The values leave out spin–orbit coupling.", "The remaining notes are on the crystal's structure and ground state.", "The gap of a halide in r²SCAN is typically 25 to 35% too narrow, by our tests."], "caution": "Some of these results are doubtful; see the notes after them.", "values": {"electronic_permittivity": 2.03, "refractive_index": 1.43, "principal_refractive_indices": [1.426, 1.426, 1.426], "birefringence": 0.0, "reflectance_below_the_gap": 0.031, "electronic_polarisability_Å3_per_formula_unit": 8.4, "electronic_permittivity_tensor": [[2.03, 0, 0], [0, 2.03, 0], [0, 0, 2.03]], "born_charges_e": [{"site": "K", "mean": 1.29, "tensor": [[1.29, -0.13, 0.02], [0.02, 1.29, -0.13], [-0.13, 0.02, 1.29]]}, {"site": "Bi", "mean": 3.87, "tensor": [[3.87, -0.09, 0], [0, 3.87, -0.09], [-0.09, 0, 3.87]]}, {"site": "F", "mean": -0.86, "tensor": [[-1.0, -0.28, 0.18], [-0.28, -0.85, 0.16], [0.2, 0.16, -0.73]]}]}, "structure": {"cell": {"a": 10.32}, "sites": [["K", "8a", 0, 0, 0], ["Bi", "8b", 0.25, 0.25, 0.25], ["F", "48e", 0.1014, 0.14, 0.3093]], "relaxed_in": "r²SCAN", "starting_structure": "a calculated one from the Materials Project"}, "ground_state": {"method": "r²SCAN", "program": "dft", "energy_above_hull_meV_per_atom": 0, "magnetic_order": "none"}, "notes_on_the_results": {"notes": ["The structure's stability wasn't tested in HSE06. In r²SCAN a vibration at Γ is imaginary, at 27i cm⁻¹."]}, "run_times": {"this_property": ["HSE06 single point (32 atoms, 2×2×2 k-mesh): 17 s on 16 vCPUs (AMD EPYC).", "HSE06 DFPT permittivity and Born charges with their ground state (32 atoms, 2×2×2 k-mesh, further k-points of its own for the field's response): 48 s on 32 vCPUs (AMD EPYC).", "Together these used 30 vCPU-minutes."]}}